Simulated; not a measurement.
{"formula": "Ni3Sn", "space_group": "Pm-3m", "property": "phonon-limited electrical resistivity", "method": {"name": "Harmonic phonons and their coupling to the electrons by linear response in r²SCAN, without spin–orbit coupling, and then the Boltzmann equation, whose result our own script scales to the converged plasma energy", "program": "dft", "known_error": "In our tests it gave 0.35 to 1.6 times the measured resistivities of 37 compounds, and typically 0.85 times."}, "notes": ["The mesh of phonons stands for a supercell 13 Å wide. The electrons' smearing of 0.4 eV, with which the phonons were calculated, can hide a weak charge-density wave. For the sums over the Fermi surface, the phonons and their coupling were interpolated onto a much denser mesh.", "The wire is a square one along an edge of the cubic cell, whose walls scatter every electron diffusely. Wires in other directions may differ: in our two tests on cubic metals, they gave up to 7% more in NiAl, and about twice as much in ReO₃.", "In our tests on 20 superconductors, λ in r²SCAN was typically 1.5 times the value inferred from experiment."], "caution": "Some of these results are doubtful; see the notes after them.", "values": {"resistivity_300K_microohm_cm": 36, "resistivity_rise_300K_percent_per_K": 0.36, "resistivity_77K_microohm_cm": 5.7, "resistivity_of_8nm_wire_along_best_of_three_axes_300K_microohm_cm": 78, "current_weighted_mean_free_path_300K_nm": 16, "drude_lifetime_300K_fs": 47, "electronic_thermal_conductivity_by_wiedemann_franz_300K_W_per_m_K": 20, "plasma_energy_eV": 1.7, "root_mean_square_fermi_speed_1e6_m_per_s": 0.14, "states_of_both_spins_at_fermi_level_per_eV_per_atom": 0.7, "electron_phonon_coupling_lambda": 0.11, "transport_electron_phonon_coupling": 0.13, "phonon_energy_below_which_half_of_the_transport_coupling_lies_meV": 17, "phonon_energy_below_which_half_of_the_resistivity_at_77K_lies_meV": 16}, "measured": ["Measured on Ni3Sn (P63/mmc): resistivity 6.5 μΩ cm (single crystal, 300 K, resistivity with current along c)."], "structure": {"cell": {"a": 3.688}, "sites": [["Ni", "3c", 0, 0.5, 0.5], ["Sn", "1a", 0, 0, 0]], "relaxed_in": "r²SCAN", "starting_structure": "a measured one from the Crystallography Open Database"}, "ground_state": {"method": "r²SCAN", "program": "dft", "energy_above_hull_meV_per_atom": 6, "magnetic_order": "none"}, "notes_on_the_results": {"notes": ["In μΩ cm, the resistivity is 1207 times the transport coupling, λ_tr, over the square of the plasma energy in eV, times 0.96 for how fully 300 K excites the phonons, and times 0.69 for the rest: the current favours the states that scatter least, and the bands change within kT of the Fermi level. The rise with temperature and the value at 77 K are by Ziman's formula, which at 77 K lay 10 to 80% above the full Boltzmann equation in our tests.", "The mean free path isn't scaled to the converged plasma energy, and its convergence with the mesh for the Fermi surface wasn't checked. With an eighth of the points on the mesh for the Fermi surface, the resistivity comes out 3% lower, and the wire's differs by 1%. The full mesh's density of states is within 3% of the converged one. The phonons' own mesh wasn't refined."]}, "run_times": {"this_property": ["r²SCAN single point (4 atoms, 256 k-points): 4 s on 4 vCPUs (AMD EPYC).", "r²SCAN relaxation, 2 runs (4 atoms): 7 s (686 k-points, 4 steps) and 11 s (4,394 k-points, 2 steps) on 4 vCPUs (AMD EPYC).", "r²SCAN DFPT electron–phonon coupling with its ground state, Boltzmann resistivity and Eliashberg equations (4 atoms, 864 k-points, 32-point q-mesh, 16,384-point fine k- and q-mesh): 8.4 min on 16 vCPUs (AMD EPYC).", "Together these used 2.3 vCPU-hours."]}}